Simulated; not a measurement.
{"formula": "VMn2Rh", "space_group": "P4/mmm", "property": "electric field gradients and quadrupole couplings", "method": {"name": "r²SCAN", "program": "dft", "known_error": "In our tests on 74 crystals, none a known magnet or with a U, 83 quadrupole couplings lay typically 10% from the measured ones, but small ones can be far off, and in four salts with nearly degenerate d orbitals Fe's Mössbauer splittings were mostly 1.6 to 3 times too large."}, "notes": ["The gradients are for atoms at rest. Vzz is the tensor's principal value of largest size. A coupling is the size of eQVzz/h, for the isotope's tabulated quadrupole moment Q (Stone, IAEA, INDC(NDS)-0833, 2021).", "The gradients are those of the magnetic state, whose order, uneven filling of the orbitals or slight distortion can give a site a gradient or an asymmetry that the structure's symmetry forbids. Where it makes a site's atoms differ, the largest is given. An NQR line leaves out the hyperfine field of that order, which would split it.", "The remaining notes are on the crystal's structure and ground state.", "r²SCAN can give a metal moments that are too large, or that the real one lacks, and can choose the wrong order.", "r²SCAN's large moments on Mn made several metals' volumes over 5% too large in our tests."], "caution": "Some of these results are doubtful; see the notes after them.", "structure": {"cell": {"a": 4.23, "c": 3.071}, "sites": [["V", "1a", 0, 0, 0], ["Mn", "2e", 0, 0.5, 0.5], ["Rh", "1c", 0.5, 0.5, 0]], "relaxed_in": "r²SCAN", "starting_structure": "a calculated one from the Alexandria database"}, "values": {"sites": {"V": {"Vzz_1e21_V_per_m2": -0.04, "asymmetry": 0.0, "Vzz_axis": "along c", "isotope": "51V", "quadrupole_coupling_size_MHz": 0.053, "highest_NQR_line_MHz": 0.011}, "Mn": {"Vzz_1e21_V_per_m2": 2.14, "asymmetry": 0.81, "isotope": "55Mn", "quadrupole_coupling_size_MHz": 17.1, "highest_NQR_line_MHz": 4.66}, "Rh": {"Vzz_1e21_V_per_m2": 3.86, "asymmetry": 0.0}}}, "ground_state": {"method": "r²SCAN", "program": "dft", "energy_above_hull_meV_per_atom": 0, "magnetic_order": "ferrimagnetic"}, "notes_on_the_results": {"notes": ["By Löwdin's projections, V's d orbitals hold 3.95 electrons, and dxy + dx²−y² − (dxz + dyz)/2 − dz² is +0.03, with z along the axis of Vzz. These counts move charge from anions to cations, so they compare only between sites with like neighbours, and to about 0.03 electron. A positive imbalance makes Vzz more positive, but uneven p orbitals, which aren't counted, often outweigh it.", "At Mn and Rh, a coarser mesh of k-points may change the gradient by up to a quarter, or by 0.04 × 10²¹ V/m² where it is small.", "Where the asymmetry is near 1, Vzz's sign and axis say little."]}, "run_times": {"this_property": ["r²SCAN single point with electric field gradients, 2 runs (4 atoms, spin-polarised): 41 s (7,056 k-points) and 2.0 min (18,050 k-points) on 16 vCPUs (Intel Xeon).", "r²SCAN single point (4 atoms, 3,630 k-points, spin-polarised): 1.9 min on 4 vCPUs (Intel Xeon).", "Together these used 50 vCPU-minutes."]}}